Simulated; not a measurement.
{"formula": "CuV2S4", "space_group": "Fd-3m", "property": "relaxed structure and ground state", "method": {"name": "LAK", "program": "VASP 6.6.1", "in_general": "The crystal is relaxed with density functional theory in VASP, a plane-wave PAW code, using LAK, a meta-GGA functional, with spin. DFT starts from a learned potential's guess (PET-MAD or PET-OMat) where that lies near the starting structure, and from the starting structure too where the guess goes far. A few collinear magnetic orders are tried wherever a moment survives, and the relaxation keeps the starting symmetry unless such an order lowers it. All this is at 0 K, for perfectly ordered crystals, without zero-point energy, spin–orbit coupling, a Hubbard U or long-range dispersion forces. VASP gives the energies, forces and stresses, and our own optimiser moves the atoms and the cell, with the stress corrected for the finite cutoff.", "caveats": ["The ground state's runs didn't search the filling of the open d or f shell, so a state of lower energy, perhaps with a gap, may have been missed."]}, "notes": ["The V ions lie on a symmetry axis with their d level partly filled, and no run started from a Jahn–Teller distortion that alternates from ion to ion. So LAK could have missed a gap that needs such a distortion, or an order of the orbitals or charges."], "values": {"volume_Å3_per_atom": 17.9, "density_g_per_cm3": 3.89, "formation_energy_eV_per_atom": -1.003, "band_gap_eV": 0.0, "magnetic_order": "ferromagnetic", "net_spin_moment_μB_per_formula_unit": 3.0, "largest_atomic_spin_moment_μB": 1.53}, "structure": {"origin_choice": 2, "cell": {"a": 10.008}, "sites": [["Cu", "8a", 0.125, 0.125, 0.125], ["V", "16d", 0.5, 0.5, 0.5], ["S", "32e", 0.2566, 0.2566, 0.2566]], "relaxed_in": "LAK", "starting_structure": "a calculated one from the Materials Project", "before_relaxation": {"space_group": "Fd-3m", "origin_choice": 2, "cell": {"a": 9.872}, "sites": [["Cu", "8a", 0.125, 0.125, 0.125], ["V", "16d", 0.5, 0.5, 0.5], ["S", "32e", 0.2561, 0.2561, 0.2561]]}}, "notes_on_the_results": {"notes": ["Relaxed CuV₂S₄: space group Fd-3m, 14 atoms in the primitive cell, 17.90 Å³ per atom, 3.89 g/cm³", "Neighbours: Cu has 4 S at 2.28 Å [CuS₄ tetrahedron]. V has 6 S at 2.44 Å [VS₆ octahedron, angles 87 to 93°]. S has 1 Cu at 2.28 Å and 3 V at 2.44 Å. The shortest V–V distance is 3.54 Å.", "Formation energy: −1.003 eV per atom, from fcc Cu (space group Fm-3m), bcc V (space group Im-3m, antiferromagnetic in LAK, unlike the real metal) and orthorhombic S₈ (space group Fddd).", "Magnetism: ferromagnetic, with a net moment of 3.00 μB per formula unit (μ₀M = 0.279 T). The moments within atomic spheres, whose radii are about 0.4 of each atom's shortest bond and so grow with it, are Cu −0.16, V 1.53, S −0.09 μB.", "This is the lowest state found from six collinear starts. On the structure relaxed from parallel spins, rougher runs with fewer k-points give the states these energies in meV per V, by the share of V–V pairs that are opposed: parallel, 0; 2/3 at 3.54 Å and 2/3 at 6.13 Å, +26; 1/4 at 3.54 Å and half at 6.13 Å, +32; 1/3 at 3.54 Å and 2/3 at 6.13 Å, +37. With each relaxed and with the full k-points, the best other state lies 8.2 meV per V higher. The list leaves out further states, from +70 up.", "Band gap (LAK): none, so it is a metal. The density of states at the Fermi level, averaged over about 0.1 eV, is 0.46 per eV per atom. Its spin polarisation is 99%, in favour of the majority spin. It is a half-metal: the minority spin has a gap of 0.71 eV, with the Fermi level 0.10 eV above the gap's lower edge."]}, "run_times": {"this_calculation": ["VASP, LAK single point, 6 runs (14 atoms): from 2.4 min (5×5×5 k-mesh, light settings) to 16 min (5×5×5 k-mesh, spin-polarised, light settings) on 4 vCPUs, summing to 47 min.", "VASP, LAK single point, 5 runs (spin-polarised): from 15 min (28 atoms, 64 k-points, light settings) to 30 min (28 atoms, 108 k-points) on 16 vCPUs, summing to 1.8 h.", "The learned potential PET-OMat, finite-difference Hessian to precondition DFT's relaxation, 3 runs: from 10 s (14 atoms) to 14 s (28 atoms) on 4 vCPUs (Intel Xeon), summing to 36 s.", "VASP, LAK relaxation, 3 runs (spin-polarised): from 6.3 min (14 atoms, 5×5×5 k-mesh, 4 steps) to 1.9 h (14 atoms, 5×5×5 k-mesh, 6 steps) on 16 vCPUs, summing to 3.1 h.", "VASP, LAK single point with band energies (14 atoms, 6×6×6 k-mesh, bands at 34 k-points, spin-polarised): 13 min on 16 vCPUs (AMD EPYC).", "Together these used 86 vCPU-hours."]}}